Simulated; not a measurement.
{"step": "AlH3F* → AlH3* + F*", "face": "RuAl(100)", "about": "Part of a network of reactions for the thermal atomic layer deposition of RuAl on itself. The slab was cut from the crystal at rev-vdW-DF2's lattice (a = 2.993 Å), and is 8.8 Å thick, with its lowest 57% of atoms held and Al outermost. In rev-vdW-DF2 it had the lowest surface energy of 8 endings of 5 low-index faces that aren't polar, each in its smallest cell, at chemical potentials midway between those of the film's equilibria with its two neighbouring solids. In rev-vdW-DF2's tests of this slab with Cl, CO and an adatom, a finer k-mesh than the energies' moved an energy of adsorption by up to 0.02 eV (0.9%), a wider cell (where the site was the same) by 0.02 eV (0.9%), and more held layers by 0.02 eV (1.2%), where the percentages are of those energies' mean size.", "method": "Plane-wave PAW DFT in our DFT code. rev-vdW-DF2 made the structures and vibrations, from starts that learned potentials proposed, and r²SCAN+rVV10, optB88-vdW and RPBE are single points on those structures. optB88-vdW is close kin to rev-vdW-DF2, so their agreement shows little, and RPBE has no dispersion, so it binds large fragments too weakly. A star marks what is adsorbed. Each fragment is alone in its cell on a clean face, where a film that grows is crowded and rough. Energies are electronic, with no zero-point energy unless they say so. The slab is Al48Ru36, with its lowest 48 atoms held, in a cell of 1.07 nm² by 25 Å, with a dipole correction. Its k-mesh is 2×2 shifted for structures and 3×3 for energies, which are extrapolated from a Gaussian smearing of 0.2 eV. Each energy had a search for lower electronic states. rev-vdW-DF2's also tested for a magnet, and the other methods have spin only where it found one. Wavenumbers are with the slab held still, so by the reduced mass the stretch of a bond to one of its atoms is too low, by up to about half where that atom is much the lighter. Reactants and products are each at their lowest found, and apart, from runs that aren't among those timed here. Atoms count as bonded within 1.22 times the sum of their covalent radii plus 0.1 Å, and hollows of different stacking aren't told apart.", "search": "The learned potential PET-MAD began 18 scans and 40 guesses with the bonds half made, and refined the lowest, which it also tried at 24 other places. Another learned potential climbed from 32 copies of the lowest tops. DFT tried 2 of the lowest paths, and a lower one may exist. Moves between sites and conformers are taken to be faster than the step. One calculator jumped between all these structures, which is the likely cause of any warning on its trajectory's energy.", "known_errors": ["Against 15 barriers of small molecules on Ru, Rh, Ir and NiAl, derived from measurements (three are those of functionals that match molecular beams, one of them RPBE), the mean absolute error was 0.41 eV (46% of the mean size) in rev-vdW-DF2, 0.50 (55%) in r²SCAN+rVV10, 0.35 (39%) in optB88-vdW and 0.16 (18%) in RPBE. On average rev-vdW-DF2 put the 7 from the gas 0.56 eV (77%) too low, the 5 splittings on the surface 0.29 eV (31%) too low and the 3 recombinations 0.28 eV (22%) too high. In rev-vdW-DF2, 29 differences between them of over 0.2 eV (0.87 on average) were 58% off, and 86% had the right sign. So rev-vdW-DF2 missed our pass mark (0.2 eV and 25%, with differences under 50% off and 85% right in sign). RPBE met it. Trends between faces are barely tested. No measured case had a halogen, a precursor or a large ligand, or was on Mo or a silicide.", "In all 26 whole reactions that were checked against tabulated enthalpies (of metal halides, carbonyls and RuO₄), all four methods put the way from the gaseous precursor to the film too far uphill, by a mean 1.6 to 1.9 eV a molecule (47% to 57% of the mean size). Their spread doesn't show this error, and how it's shared among the steps is unknown.", "A random 162 steps were searched again on PET-MAD alone, about three times as hard and from another seed. In rev-vdW-DF2 its top was over 0.1 eV lower (about 14% of a typical barrier) in 24, and that much higher in 11. Only 10 of the lower ones were converged saddles that lead to the products, and those were at most 0.5 eV lower.", "As a test of the program alone, VASP made r²SCAN+rVV10 single points on the same structures for 1099 steps of smaller fragments without spin. Its barriers differed from our DFT code's by a mean 0.004 eV (0.6% of their mean size), and by at most 0.03."], "outcome": "The top is a saddle that was converged on DFT's forces, with a negative curvature along its mode. DFT relaxations from its two sides gave the structures before and after it. Those could stop at 0.05 eV/Å, so either may be a shelf and no true minimum.", "top_above_the_reactants_eV": {"rev-vdW-DF2": 0.87, "r²SCAN+rVV10": 1.04, "optB88-vdW": 0.82, "RPBE": 0.79, "range": "0.25 eV, 28% of their mean size (0.22 eV without RPBE)"}, "reaction_energy_eV": {"rev-vdW-DF2": 0.55, "r²SCAN+rVV10": 0.72, "optB88-vdW": 0.5, "RPBE": 0.41, "range": "0.31 eV, 57% of their mean size (0.22 eV without RPBE)", "signs": "agree"}, "rates": {"about": "By transition-state theory, at kT/h over the highest in free energy of the top and the two sides, with no tunnelling, diffusion or count of equivalent paths. Where two fragments meet, a constant is per site, and is to be multiplied by both coverages. The adsorbate's atoms vibrate harmonically on a rigid slab, with imaginary modes and those under 50 cm⁻¹ raised to that, which understates the entropy of what is loosely bound.", "°C": [200, 300, 400], "forward": {"rev-vdW-DF2_zero_point_change_to_the_top_eV": -0.05, "rev-vdW-DF2_prefactor_over_the_top_at_300_°C_per_s": "1.9e+13", "log10_rate_constant_per_s": {"rev-vdW-DF2": [4.5, 6.1, 7.2], "r²SCAN+rVV10": [2.6, 4.5, 5.9], "optB88-vdW": [5.0, 6.5, 7.6], "RPBE": [5.2, 6.7, 7.7], "range": [2.6, 2.2, 1.8], "range_without_RPBE": [2.4, 2.0, 1.7]}}, "backward": {"rev-vdW-DF2_zero_point_change_to_the_top_eV": -0.01, "rev-vdW-DF2_prefactor_over_the_top_at_300_°C_per_s": "2.2e+12", "log10_rate_constant_per_s": {"rev-vdW-DF2": [9.0, 9.6, 10.0], "r²SCAN+rVV10": [8.9, 9.5, 10.0], "optB88-vdW": [9.0, 9.6, 10.0], "RPBE": [8.3, 9.0, 9.5], "range": [0.7, 0.6, 0.5], "range_without_RPBE": [0.1, 0.1, 0.0]}}}, "in_rev-vdW-DF2": {"apart": {"AlH3F*": "Al to 4 Al and 1 Ru; F to 1 Al; H to 1 Al (×3)", "AlH3*": "Al to 4 Al and 1 Ru; H to 1 Al (×2)", "F*": "F to 1 Al"}, "along_the_path": {"before": {"eV_against_the_top_on_the_structures_mesh": -0.89, "parting_Al1–F2_Å": 1.87, "bonded": "Al to 4 Al and 1 Ru; F to 1 Al; H to 1 Al (×3)"}, "top": {"eV_against_the_top_on_the_structures_mesh": 0.0, "parting_Al1–F2_Å": 3.31, "bonded": "Al to 4 Al and 1 Ru; F to 2 Al; H to 1 Al (×2)"}, "after": {"eV_against_the_top_on_the_structures_mesh": -0.02, "parting_Al1–F2_Å": 3.56, "bonded": "Al to 4 Al and 1 Ru; F to 2 Al; H to 1 Al (×2)"}}, "at_the_top": {"bonds_to_the_slab_Å": {"Al1–Al(s)": [2.59, 2.6, 2.96, 2.96], "Al1–Ru(s)": [2.63], "F2–Al(s)": [1.82, 2.25], "H4–Al(s)": [1.78], "H5–Al(s)": [1.8]}, "own_bonds_Å": {"Al1–H3": 1.6, "Al1–H4": 1.74, "Al1–H5": 1.74}, "bader_charge_e": -1.31, "bader_charges_e": {"Al1": 2.02, "F2": -0.94, "H3": -0.7, "H4": -0.85, "H5": -0.84}, "work_function_eV": {"clean": 3.36, "with_it": 4.09}, "d_band_centre_of_the_bonded_atoms_when_clean_eV": -1.24, "largest_move_of_a_slab_atom_Å": 0.36, "wavenumbers_cm-1": "89i 150 187 223 270 407 421 465 603 680 1161 1271 1321 1332 1832", "structure_Å": "Al1 0.00 0.00 1.70; F2 1.27 -3.05 1.59; H3 -0.66 -0.78 2.93; H4 -0.43 1.68 1.88; H5 1.72 0.20 1.90; Ru(s) -0.14 -0.27 -0.91; Al(s) -0.60 1.97 0.13; Al(s) 2.07 0.17 0.14; Al(s) -2.33 -0.70 0.03; Al(s) 0.35 -2.48 0.13; Al(s) 2.66 -3.93 0.05"}}, "run_times": ["a search for a fragment's poses with the learned potential PET-MAD (89 atoms): 183 s on 16 vCPUs (Intel Xeon).", "a search for a step's saddles with the learned potential PET-MAD (89 atoms): 447 s on 16 vCPUs (AMD EPYC).", "rev-vdW-DF2 search for a saddle and its ends in our DFT code, with the learned potential PET-MAD choosing the steps (89 atoms): 364 s on 16 vCPUs (AMD EPYC).", "rev-vdW-DF2 relaxation of a slab in our DFT code (84 atoms): 28 s on 16 vCPUs (AMD EPYC).", "rev-vdW-DF2 single point on a slab in our DFT code, with a search for lower electronic states, 3 runs (84 to 89 atoms): 19 to 401 s each on 16 vCPUs (AMD EPYC).", "r²SCAN+rVV10 single point on a slab in our DFT code, with a search for lower electronic states, 2 runs (84 to 89 atoms): 89 to 372 s each on 16 vCPUs (AMD EPYC, Intel Xeon).", "optB88-vdW single point on a slab in our DFT code, with a search for lower electronic states, 2 runs (84 to 89 atoms): 42 to 65 s each on 16 vCPUs (AMD EPYC, Intel Xeon).", "RPBE single point on a slab in our DFT code, with a search for lower electronic states, 2 runs (84 to 89 atoms): 21 to 26 s each on 16 vCPUs (AMD EPYC).", "searches for saddles and their ends with a learned potential, and not DFT (89 atoms): 16 s on one shared H100.", "rev-vdW-DF2 force constants of an adsorbate by finite differences in our DFT code (89 atoms): 900 s on 16 vCPUs (Intel Xeon)."]}